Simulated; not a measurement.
{"formula": "C9H16O5S", "space_group": "P2_1", "property": "electric field gradients and quadrupole couplings", "method": {"name": "r²SCAN+rVV10", "program": "dft", "known_error": "In our tests on 74 crystals, 83 quadrupole couplings of various elements lay typically 10% from the measured ones, and within 25% four times in five, though small ones can be far off."}, "notes": ["The gradients are for atoms at rest. Vzz is the tensor's principal value of largest size. A coupling is the size of eQVzz/h, for the isotope's tabulated quadrupole moment Q (Stone, IAEA, INDC(NDS)-0833, 2021). A site's number counts its element's sites in the structure's order.", "Our tests had no ²H. Where water or a CH₃, NH₃ or NH₄ group turns, a measured coupling is an average, and can be far smaller.", "The remaining notes are on the crystal's structure and ground state.", "In a crystal of molecules, the gap in r²SCAN+rVV10 was typically 35 to 45% narrower than by G₀W₀ in our tests."], "caution": "Some of these results are doubtful; see the notes after them.", "structure": {"cell": {"a": 8.876, "b": 5.759, "c": 10.423, "beta": 106.34}, "sites": [["C", "2a", 0.0793, 0.016, 0.2712], ["C", "2a", 0.1459, 0.1189, 0.4097], ["C", "2a", 0.2036, 0.8312, 0.2725], ["C", "2a", 0.2046, 0.7437, 0.1354], ["C", "2a", 0.2456, 0, 0.7387], ["C", "2a", 0.2579, 0.9078, 0.6062], ["C", "2a", 0.2879, 0.6486, 0.6087], ["C", "2a", 0.3242, 0.1024, 0.4354], ["C", "2a", 0.344, 0.5866, 0.1432], ["H", "2a", 0.0372, 0.4409, 0.7426], ["H", "2a", 0.019, 0.1369, 0.0854], ["H", "2a", 0.0606, 0.4819, 0.1303], ["H", "2a", 0.1017, 0.2929, 0.4205], ["H", "2a", 0.1429, 0.9238, 0.7605], ["H", "2a", 0.1805, 0.6809, 0.3296], ["H", "2a", 0.184, 0.5548, 0.6161], ["H", "2a", 0.2071, 0.8893, 0.0685], ["H", "2a", 0.2277, 0.3049, 0.9782], ["H", "2a", 0.2332, 0.1885, 0.733], ["H", "2a", 0.3163, 0.5952, 0.518], ["H", "2a", 0.3485, 0.9527, 0.8199], ["H", "2a", 0.3513, 0.4477, 0.216], ["H", "2a", 0.3883, 0.26, 0.4261], ["H", "2a", 0.387, 0.6033, 0.6939], ["H", "2a", 0.4511, 0.6893, 0.176], ["O", "2a", 0.0574, 0.6286, 0.0816], ["O", "2a", 0.076, 0.1921, 0.1757], ["O", "2a", 0.1153, 0.9622, 0.5045], ["O", "2a", 0.3493, 0.9381, 0.3407], ["O", "2a", 0.3798, 0.0295, 0.5685], ["S", "2a", 0.3437, 0.4586, 0.9837]], "relaxed_in": "r²SCAN+rVV10", "starting_structure": "a measured one from the Crystallography Open Database"}, "values": {"sites": {"C1": {"Vzz_1e21_V_per_m2": 3.58, "asymmetry": 0.24}, "C2": {"Vzz_1e21_V_per_m2": 3.66, "asymmetry": 0.25}, "C3": {"Vzz_1e21_V_per_m2": 3.55, "asymmetry": 0.08}, "C4": {"Vzz_1e21_V_per_m2": 3.77, "asymmetry": 0.21}, "C5": {"Vzz_1e21_V_per_m2": 0.67, "asymmetry": 0.27}, "C6": {"Vzz_1e21_V_per_m2": 4.03, "asymmetry": 0.95}, "C7": {"Vzz_1e21_V_per_m2": 0.66, "asymmetry": 0.34}, "C8": {"Vzz_1e21_V_per_m2": -4.01, "asymmetry": 0.57}, "C9": {"Vzz_1e21_V_per_m2": 2.66, "asymmetry": 0.3}, "H1": {"Vzz_1e21_V_per_m2": 2.69, "asymmetry": 0.06, "isotope": "2H", "quadrupole_coupling_size_MHz": 0.186, "highest_NQR_line_MHz": 0.142}, "H2": {"Vzz_1e21_V_per_m2": 3.06, "asymmetry": 0.17, "isotope": "2H", "quadrupole_coupling_size_MHz": 0.212, "highest_NQR_line_MHz": 0.168}, "H3": {"Vzz_1e21_V_per_m2": 3.31, "asymmetry": 0.16, "isotope": "2H", "quadrupole_coupling_size_MHz": 0.229, "highest_NQR_line_MHz": 0.181}, "H4": {"Vzz_1e21_V_per_m2": 2.61, "asymmetry": 0.05, "isotope": "2H", "quadrupole_coupling_size_MHz": 0.181, "highest_NQR_line_MHz": 0.137}, "H5": {"Vzz_1e21_V_per_m2": 2.78, "asymmetry": 0.04, "isotope": "2H", "quadrupole_coupling_size_MHz": 0.192, "highest_NQR_line_MHz": 0.146}, "H6": {"Vzz_1e21_V_per_m2": 2.54, "asymmetry": 0.06, "isotope": "2H", "quadrupole_coupling_size_MHz": 0.176, "highest_NQR_line_MHz": 0.134}, "H7": {"Vzz_1e21_V_per_m2": 2.84, "asymmetry": 0.03, "isotope": "2H", "quadrupole_coupling_size_MHz": 0.196, "highest_NQR_line_MHz": 0.149}, "H8": {"Vzz_1e21_V_per_m2": 2.64, "asymmetry": 0.06, "isotope": "2H", "quadrupole_coupling_size_MHz": 0.182, "highest_NQR_line_MHz": 0.139}, "H9": {"Vzz_1e21_V_per_m2": 2.13, "asymmetry": 0.17, "isotope": "2H", "quadrupole_coupling_size_MHz": 0.147, "highest_NQR_line_MHz": 0.116}, "H10": {"Vzz_1e21_V_per_m2": 2.82, "asymmetry": 0.03, "isotope": "2H", "quadrupole_coupling_size_MHz": 0.195, "highest_NQR_line_MHz": 0.148}, "H11": {"Vzz_1e21_V_per_m2": 2.84, "asymmetry": 0.03, "isotope": "2H", "quadrupole_coupling_size_MHz": 0.196, "highest_NQR_line_MHz": 0.149}, "H12": {"Vzz_1e21_V_per_m2": 2.77, "asymmetry": 0.03, "isotope": "2H", "quadrupole_coupling_size_MHz": 0.192, "highest_NQR_line_MHz": 0.145}, "H13": {"Vzz_1e21_V_per_m2": 2.75, "asymmetry": 0.05, "isotope": "2H", "quadrupole_coupling_size_MHz": 0.19, "highest_NQR_line_MHz": 0.145}, "H14": {"Vzz_1e21_V_per_m2": 2.62, "asymmetry": 0.04, "isotope": "2H", "quadrupole_coupling_size_MHz": 0.181, "highest_NQR_line_MHz": 0.138}, "H15": {"Vzz_1e21_V_per_m2": 2.78, "asymmetry": 0.03, "isotope": "2H", "quadrupole_coupling_size_MHz": 0.192, "highest_NQR_line_MHz": 0.146}, "H16": {"Vzz_1e21_V_per_m2": 2.75, "asymmetry": 0.04, "isotope": "2H", "quadrupole_coupling_size_MHz": 0.19, "highest_NQR_line_MHz": 0.145}, "O1": {"Vzz_1e21_V_per_m2": -16.0, "asymmetry": 0.91, "Vzz_axis": "at 87° to the line to its nearest atom, an H", "isotope": "17O", "quadrupole_coupling_size_MHz": 9.88, "highest_NQR_line_MHz": 2.65}, "O2": {"Vzz_1e21_V_per_m2": -16.0, "asymmetry": 0.94, "Vzz_axis": "at 88° to the line to its nearest atom, an H", "isotope": "17O", "quadrupole_coupling_size_MHz": 9.88, "highest_NQR_line_MHz": 2.64}, "O3": {"Vzz_1e21_V_per_m2": -19.1, "asymmetry": 0.94, "Vzz_axis": "at 89° to its shortest bond (to C)", "isotope": "17O", "quadrupole_coupling_size_MHz": 11.8, "highest_NQR_line_MHz": 3.16}, "O4": {"Vzz_1e21_V_per_m2": 17.7, "asymmetry": 0.95, "Vzz_axis": "at 34° to its shortest bond (to C)", "isotope": "17O", "quadrupole_coupling_size_MHz": 11.0, "highest_NQR_line_MHz": 2.92}, "O5": {"Vzz_1e21_V_per_m2": 17.5, "asymmetry": 0.97, "Vzz_axis": "at 35° to its shortest bond (to C)", "isotope": "17O", "quadrupole_coupling_size_MHz": 10.8, "highest_NQR_line_MHz": 2.88}, "S": {"Vzz_1e21_V_per_m2": -24.5, "asymmetry": 0.64, "isotope": "33S", "quadrupole_coupling_size_MHz": 41.2, "highest_NQR_line_MHz": 21.9}}}, "ground_state": {"method": "r²SCAN+rVV10", "program": "dft", "energy_above_hull_meV_per_atom": 184, "magnetic_order": "none"}, "notes_on_the_results": {"notes": ["By Löwdin's projections, O3's p orbital along the axis of Vzz holds 1.89 electrons, and the two across it 1.43 each on average; O4's p orbital along the axis of Vzz holds 1.25 electrons, and the two across it 1.75 each on average; O5's p orbital along the axis of Vzz holds 1.25 electrons, and the two across it 1.74 each on average. These counts move charge from anions to cations, so they compare only between sites with like neighbours, and to about 0.03 electron. In our tests such counts followed large changes of a gradient, but not always those of about 10%.", "Where the asymmetry is near 1, Vzz's sign and axis say little.", "The remaining notes are on the crystal's structure and ground state.", "Its volume ends 5% smaller than in the measured structure from which it began. The calculation leaves out thermal and zero-point expansion."]}, "run_times": {"this_property": ["r²SCAN+rVV10 single point with electric field gradients (62 atoms, 80 k-points): 29 s on 16 vCPUs (AMD EPYC).", "r²SCAN+rVV10 single point (62 atoms, 80 k-points): 30 s on 16 vCPUs (AMD EPYC).", "Together these used 16 vCPU-minutes."]}}